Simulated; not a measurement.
{"material": "amorphous Er₀.₅Ga₀.₅O₀.₉₁N₀.₃₉ on 4H-SiC", "family": "amorphous insulators on GaN and silicon carbide", "design": {"channel": "4H-SiC", "host": "Er", "guest": "Ga", "share": 0.5, "nitrogen": 0.3}, "what": "one periodic stack of amorphous Er₀.₅Ga₀.₅O₀.₉₁N₀.₃₉ and 4H-SiC(0001), with two interfaces", "formula": "Er24Ga24C120H24N22O51Si120", "method": "Quenched from the melt with the learned potential PET-MAD, and partly relaxed in r²SCAN (our DFT code) with the channel's inner planes held. The barriers use this stack's line-up, HSE06 edges for the channel, and dielectric-dependent PBE0 edges for the vibrating glass. The channel is two mirrored halves, whose backs are capped with hydrogen and face each other across a gap.", "check_against_measurements": {"summary": "Barriers for holes were compared with 18 photoemission values from three groups, mostly of simple oxides on GaN. A change of insulator within one group's values was 0.63 eV off, against 1.03 eV for predicting no change, but among the metal oxides alone it was hardly better than predicting no change. Barriers for electrons failed the same check (1.6 eV off, no better than no change), and oxynitrides, the interface's own dipole and the other properties are unchecked.", "properties": {"barrier for holes": {"bar": "missed, with an error in a change of 0.63 eV, where 0.5 was allowed and predicting no change gives 1.03", "least_change_taken_as_resolved": "0.65 eV"}}, "failed": {"barrier for electrons": "an error in a change of 1.63 eV, against a bar of 0.50 and 1.60 for predicting no change"}}, "known_limit": "Against 12 measured cases on GaN and SiC, ten of this method's conduction edges were within about 0.8 eV, as often high as low. MgO's was about 3 eV too low, and that of an oxide of Al and Ti 1.5 eV too high. So a change in the barrier for electrons between insulators was no better than predicting none. Where our DFT code holds a lanthanide's 4f shell in the core, it uses pslibrary's PAW files with an added f projector. That projector was set by agreement with VASP, so a repeat in VASP isn't wholly independent.", "caveats": ["The learned potential treated Er as Y. DFT has Er with its 4f shell in the core, so the edges leave out any 4f levels.", "By our own rule, a cell is partly crystallised if its cations' strongest Bragg peak is over half a perfect crystal's. Glassy ones have 0.15 to 0.4 of it, and some lie between.", "The hybrid's gaps of these glasses can miss those of real films by about 2 eV either way. Silica's is 9.9 eV against a measured 8.9 (Afanas'ev and Stesmans, 2000), and MgO's barriers on GaN are 2.3 eV for holes and 0.1 for electrons, against a measured 1.2 and 2.8 (Supardan and colleagues, 2019)."], "quench_ps": 13.8, "partly_crystallised": false, "strongest_bragg_peak_of_the_cations": 0.246, "barriers_ev": {"electrons": -0.238, "holes": 0.822}, "r2scan_gap_at_one_k_point_ev": 1.454, "largest_force_left_ev_angstrom": 0.116, "structure_from_learned_potential": {"lattice_angstrom": [[9.228, 5.328, 0.0], [-9.228, 5.328, 0.0], [0.0, 0.0, 46.777]], "sites_fractional": [["Si", 0.0053, 0.51, 0.5857], ["Si", 0.1712, 0.846, 0.585], ["Si", 0.9987, 0.0068, 0.5866], ["Si", 0.1745, 0.3407, 0.5894], ["Si", 0.3426, 0.6729, 0.5871], ["Si", 0.3352, 0.1754, 0.5881], ["Si", 0.5094, 0.5076, 0.5865], ["Si", 0.6703, 0.84, 0.5836], ["Si", 0.5032, 0.0017, 0.5878], ["Si", 0.6682, 0.3379, 0.58], ["Si", 0.8406, 0.6753, 0.5851], ["Si", 0.8394, 0.1767, 0.5868], ["C", 0.1722, 0.675, 0.5733], ["C", 0.3398, 0.0095, 0.5733], ["C", 0.1685, 0.1721, 0.5734], ["C", 0.3393, 0.5044, 0.5734], ["C", 0.5033, 0.8389, 0.5717], ["C", 0.5015, 0.3378, 0.572], ["C", 0.6732, 0.6724, 0.5718], ["C", 0.8356, 0.0094, 0.572], ["C", 0.6697, 0.1704, 0.573], ["C", 0.8366, 0.5055, 0.5722], ["C", 0.0025, 0.8408, 0.5717], ["C", 0.0067, 0.3422, 0.574], ["Si", 0.1681, 0.668, 0.5325], ["Si", 0.3343, 0.0017, 0.5327], ["Si", 0.167, 0.1677, 0.533], ["Si", 0.334, 0.5004, 0.5329], ["Si", 0.4998, 0.834, 0.532], ["Si", 0.4991, 0.3335, 0.5315], ["Si", 0.6673, 0.6674, 0.5318], ["Si", 0.8342, 0.0022, 0.532], ["Si", 0.6667, 0.1662, 0.5318], ["Si", 0.8341, 0.5011, 0.5313], ["Si", 0.0003, 0.8351, 0.5318], ["Si", 0.0021, 0.3347, 0.5328], ["C", 0.1667, 0.5, 0.5187], ["C", 0.3333, 0.8333, 0.5187], ["C", 0.1667, 1.0, 0.5187], ["C", 0.3333, 0.3333, 0.5187], ["C", 0.5, 0.6667, 0.5187], ["C", 0.5, 0.1667, 0.5187], ["C", 0.6667, 0.5, 0.5187], ["C", 0.8333, 0.8333, 0.5187], ["C", 0.6667, 1.0, 0.5187], ["C", 0.8333, 0.3333, 0.5187], ["C", 0.0, 0.6667, 0.5187], ["C", 0.0, 0.1667, 0.5187], ["Si", 0.1667, 0.5, 0.4782], ["Si", 0.3333, 0.8333, 0.4782], ["Si", 0.1667, 1.0, 0.4782], ["Si", 0.3333, 0.3333, 0.4782], ["Si", 0.5, 0.6667, 0.4782], ["Si", 0.5, 0.1667, 0.4782], ["Si", 0.6667, 0.5, 0.4782], ["Si", 0.8333, 0.8333, 0.4782], ["Si", 0.6667, 1.0, 0.4782], ["Si", 0.8333, 0.3333, 0.4782], ["Si", 0.0, 0.6667, 0.4782], ["Si", 0.0, 0.1667, 0.4782], ["C", 0.1667, 0.6667, 0.4647], ["C", 0.3333, 0.0, 0.4647], ["C", 0.1667, 0.1667, 0.4647], ["C", 0.3333, 0.5, 0.4647], ["C", 0.5, 0.8333, 0.4647], ["C", 0.5, 0.3333, 0.4647], ["C", 0.6667, 0.6667, 0.4647], ["C", 0.8333, 0.0, 0.4647], ["C", 0.6667, 0.1667, 0.4647], ["C", 0.8333, 0.5, 0.4647], ["C", 0.0, 0.8333, 0.4647], ["C", 0.0, 0.3333, 0.4647], ["Si", 0.1667, 0.6667, 0.4244], ["Si", 0.3333, 0.0, 0.4244], ["Si", 0.1667, 0.1667, 0.4244], ["Si", 0.3333, 0.5, 0.4244], ["Si", 0.5, 0.8333, 0.4244], ["Si", 0.5, 0.3333, 0.4244], ["Si", 0.6667, 0.6667, 0.4244], ["Si", 0.8333, 0.0, 0.4244], ["Si", 0.6667, 0.1667, 0.4244], ["Si", 0.8333, 0.5, 0.4244], ["Si", 0.0, 0.8333, 0.4244], ["Si", 0.0, 0.3333, 0.4244], ["C", 1.0, 0.5, 0.411], ["C", 0.1667, 0.8333, 0.411], ["C", 0.0, 0.0, 0.411], ["C", 0.1667, 0.3333, 0.411], ["C", 0.3333, 0.6667, 0.411], ["C", 0.3333, 0.1667, 0.411], ["C", 0.5, 0.5, 0.411], ["C", 0.6667, 0.8333, 0.411], ["C", 0.5, 1.0, 0.411], ["C", 0.6667, 0.3333, 0.411], ["C", 0.8333, 0.6667, 0.411], ["C", 0.8333, 0.1667, 0.411], ["Si", 1.0, 0.5, 0.3705], ["Si", 0.1667, 0.8333, 0.3705], ["Si", 0.0, 0.0, 0.3705], ["Si", 0.1667, 0.3333, 0.3705], ["Si", 0.3333, 0.6667, 0.3705], ["Si", 0.3333, 0.1667, 0.3705], ["Si", 0.5, 0.5, 0.3705], ["Si", 0.6667, 0.8333, 0.3705], ["Si", 0.5, 1.0, 0.3705], ["Si", 0.6667, 0.3333, 0.3705], ["Si", 0.8333, 0.6667, 0.3705], ["Si", 0.8333, 0.1667, 0.3705], ["C", 0.1667, 0.6667, 0.3571], ["C", 0.3333, 0.0, 0.3571], ["C", 0.1667, 0.1667, 0.3571], ["C", 0.3333, 0.5, 0.3571], ["C", 0.5, 0.8333, 0.3571], ["C", 0.5, 0.3333, 0.3571], ["C", 0.6667, 0.6667, 0.3571], ["C", 0.8333, 0.0, 0.3571], ["C", 0.6667, 0.1667, 0.3571], ["C", 0.8333, 0.5, 0.3571], ["C", 0.0, 0.8333, 0.3571], ["C", 0.0, 0.3333, 0.3571], ["H", 0.1667, 0.6667, 0.3342], ["H", 0.3333, 0.0, 0.3342], ["H", 0.1667, 0.1667, 0.3342], ["H", 0.3333, 0.5, 0.3342], ["H", 0.5, 0.8333, 0.3342], ["H", 0.5, 0.3333, 0.3342], ["H", 0.6667, 0.6667, 0.3342], ["H", 0.8333, 0.0, 0.3342], ["H", 0.6667, 0.1667, 0.3342], ["H", 0.8333, 0.5, 0.3342], ["H", 0.0, 0.8333, 0.3342], ["H", 0.0, 0.3333, 0.3342], ["Si", 0.9986, 0.5016, 0.0009], ["Si", 0.1629, 0.8307, 0.001], ["Si", 0.9986, 0.9998, 0.0007], ["Si", 0.1619, 0.3335, 0.0001], ["Si", 0.3317, 0.6652, 0.9995], ["Si", 0.3312, 0.1642, 0.0023], ["Si", 0.4962, 0.4962, 0.998], ["Si", 0.6613, 0.832, 0.9968], ["Si", 0.4933, 0.9976, 0.9986], ["Si", 0.6665, 0.3312, 0.9983], ["Si", 0.8285, 0.6636, 0.0011], ["Si", 0.8308, 0.1651, 0.0007], ["C", 0.1663, 0.6663, 0.0137], ["C", 0.3295, 0.9965, 0.0139], ["C", 0.1648, 0.1672, 0.0144], ["C", 0.3321, 0.4992, 0.0128], ["C", 0.4972, 0.8331, 0.0123], ["C", 0.5011, 0.3333, 0.0129], ["C", 0.6614, 0.6651, 0.0119], ["C", 0.829, 0.9972, 0.013], ["C", 0.6623, 0.1638, 0.0125], ["C", 0.8299, 0.4976, 0.0135], ["C", 0.9969, 0.8313, 0.0138], ["C", 0.9962, 0.3334, 0.0137], ["Si", 0.167, 0.6667, 0.054], ["Si", 0.3329, 0.9991, 0.0541], ["Si", 0.1662, 0.167, 0.0542], ["Si", 0.3336, 0.5, 0.0534], ["Si", 0.4999, 0.8335, 0.0531], ["Si", 0.5009, 0.3342, 0.0535], ["Si", 0.6651, 0.6665, 0.0531], ["Si", 0.832, 0.999, 0.0535], ["Si", 0.6656, 0.1661, 0.0534], ["Si", 0.8323, 0.4991, 0.0539], ["Si", 0.9996, 0.8332, 0.0541], ["Si", 0.9995, 0.3333, 0.0539], ["C", 0.1667, 0.5, 0.0672], ["C", 0.3333, 0.8333, 0.0672], ["C", 0.1667, 1.0, 0.0672], ["C", 0.3333, 0.3333, 0.0672], ["C", 0.5, 0.6667, 0.0672], ["C", 0.5, 0.1667, 0.0672], ["C", 0.6667, 0.5, 0.0672], ["C", 0.8333, 0.8333, 0.0672], ["C", 0.6667, 1.0, 0.0672], ["C", 0.8333, 0.3333, 0.0672], ["C", 0.0, 0.6667, 0.0672], ["C", 0.0, 0.1667, 0.0672], ["Si", 0.1667, 0.5, 0.1077], ["Si", 0.3333, 0.8333, 0.1077], ["Si", 0.1667, 1.0, 0.1077], ["Si", 0.3333, 0.3333, 0.1077], ["Si", 0.5, 0.6667, 0.1077], ["Si", 0.5, 0.1667, 0.1077], ["Si", 0.6667, 0.5, 0.1077], ["Si", 0.8333, 0.8333, 0.1077], ["Si", 0.6667, 1.0, 0.1077], ["Si", 0.8333, 0.3333, 0.1077], ["Si", 0.0, 0.6667, 0.1077], ["Si", 0.0, 0.1667, 0.1077], ["C", 0.1667, 0.6667, 0.1211], ["C", 0.3333, 0.0, 0.1211], ["C", 0.1667, 0.1667, 0.1211], ["C", 0.3333, 0.5, 0.1211], ["C", 0.5, 0.8333, 0.1211], ["C", 0.5, 0.3333, 0.1211], ["C", 0.6667, 0.6667, 0.1211], ["C", 0.8333, 0.0, 0.1211], ["C", 0.6667, 0.1667, 0.1211], ["C", 0.8333, 0.5, 0.1211], ["C", 0.0, 0.8333, 0.1211], ["C", 0.0, 0.3333, 0.1211], ["Si", 0.1667, 0.6667, 0.1615], ["Si", 0.3333, 0.0, 0.1615], ["Si", 0.1667, 0.1667, 0.1615], ["Si", 0.3333, 0.5, 0.1615], ["Si", 0.5, 0.8333, 0.1615], ["Si", 0.5, 0.3333, 0.1615], ["Si", 0.6667, 0.6667, 0.1615], ["Si", 0.8333, 0.0, 0.1615], ["Si", 0.6667, 0.1667, 0.1615], ["Si", 0.8333, 0.5, 0.1615], ["Si", 0.0, 0.8333, 0.1615], ["Si", 0.0, 0.3333, 0.1615], ["C", 1.0, 0.5, 0.1748], ["C", 0.1667, 0.8333, 0.1748], ["C", 0.0, 0.0, 0.1748], ["C", 0.1667, 0.3333, 0.1748], ["C", 0.3333, 0.6667, 0.1748], ["C", 0.3333, 0.1667, 0.1748], ["C", 0.5, 0.5, 0.1748], ["C", 0.6667, 0.8333, 0.1748], ["C", 0.5, 1.0, 0.1748], ["C", 0.6667, 0.3333, 0.1748], ["C", 0.8333, 0.6667, 0.1748], ["C", 0.8333, 0.1667, 0.1748], ["Si", 1.0, 0.5, 0.2153], ["Si", 0.1667, 0.8333, 0.2153], ["Si", 0.0, 0.0, 0.2153], ["Si", 0.1667, 0.3333, 0.2153], ["Si", 0.3333, 0.6667, 0.2153], ["Si", 0.3333, 0.1667, 0.2153], ["Si", 0.5, 0.5, 0.2153], ["Si", 0.6667, 0.8333, 0.2153], ["Si", 0.5, 1.0, 0.2153], ["Si", 0.6667, 0.3333, 0.2153], ["Si", 0.8333, 0.6667, 0.2153], ["Si", 0.8333, 0.1667, 0.2153], ["C", 0.1667, 0.6667, 0.2288], ["C", 0.3333, 0.0, 0.2288], ["C", 0.1667, 0.1667, 0.2288], ["C", 0.3333, 0.5, 0.2288], ["C", 0.5, 0.8333, 0.2288], ["C", 0.5, 0.3333, 0.2288], ["C", 0.6667, 0.6667, 0.2288], ["C", 0.8333, 0.0, 0.2288], ["C", 0.6667, 0.1667, 0.2288], ["C", 0.8333, 0.5, 0.2288], ["C", 0.0, 0.8333, 0.2288], ["C", 0.0, 0.3333, 0.2288], ["H", 0.1667, 0.6667, 0.2517], ["H", 0.3333, 0.0, 0.2517], ["H", 0.1667, 0.1667, 0.2517], ["H", 0.3333, 0.5, 0.2517], ["H", 0.5, 0.8333, 0.2517], ["H", 0.5, 0.3333, 0.2517], ["H", 0.6667, 0.6667, 0.2517], ["H", 0.8333, 0.0, 0.2517], ["H", 0.6667, 0.1667, 0.2517], ["H", 0.8333, 0.5, 0.2517], ["H", 0.0, 0.8333, 0.2517], ["H", 0.0, 0.3333, 0.2517], ["Ga", 0.8823, 0.7054, 0.8298], ["Er", 0.4648, 0.3529, 0.8935], ["O", 0.7594, 0.1227, 0.8325], ["N", 0.5228, 0.8978, 0.6803], ["N", 0.5334, 0.5078, 0.6228], ["O", 0.3392, 0.0595, 0.6775], ["Ga", 0.086, 0.5891, 0.8067], ["O", 0.6433, 0.826, 0.9622], ["N", 0.6914, 0.611, 0.8131], ["O", 0.5254, 0.7518, 0.8212], ["O", 0.3038, 0.2804, 0.8597], ["N", 0.5079, 0.6609, 0.7567], ["Ga", 0.5242, 0.6092, 0.7953], ["Er", 0.4896, 0.7472, 0.9259], ["Ga", 0.8529, 0.722, 0.8848], ["N", 0.9948, 0.7024, 0.7988], ["O", 0.4934, 0.1499, 0.9053], ["Ga", 0.3813, 0.7982, 0.815], ["Er", 0.5366, 0.0428, 0.7168], ["Er", 0.7953, 0.9292, 0.8197], ["O", 0.025, 0.1326, 0.8298], ["Er", 0.3329, 0.1211, 0.8326], ["N", 0.3413, 0.1939, 0.6247], ["Ga", 0.9839, 0.3474, 0.8993], ["O", 0.9996, 0.7541, 0.7371], ["O", 0.335, 0.1639, 0.9674], ["Er", 0.9362, 0.155, 0.7259], ["Ga", 0.8112, 0.3377, 0.6992], ["Er", 0.7237, 0.995, 0.6528], ["N", 0.7881, 0.2992, 0.8961], ["Ga", 0.5569, 0.4087, 0.7034], ["O", 0.597, 0.9934, 0.7616], ["Er", 0.8704, 0.7993, 0.7051], ["Ga", 0.9715, 0.8349, 0.948], ["O", 0.7004, 0.5286, 0.8988], ["O", 0.2615, 0.1012, 0.7863], ["O", 0.4321, 0.9777, 0.8316], ["O", 0.2329, 0.6616, 0.8416], ["O", 0.8366, 0.1653, 0.9653], ["Ga", 0.4267, 0.281, 0.7721], ["O", 0.3027, 0.9534, 0.7302], ["N", 0.5165, 0.0016, 0.6243], ["N", 0.2572, 0.7062, 0.7822], ["N", 0.6189, 0.3304, 0.7823], ["Er", 0.8405, 0.5079, 0.9338], ["O", 0.6939, 0.5847, 0.7198], ["N", 0.3923, 0.3993, 0.8028], ["O", 0.0061, 0.5208, 0.9659], ["N", 0.1138, 0.1178, 0.7018], ["O", 0.7525, 0.9151, 0.7205], ["Er", 0.1282, 0.2682, 0.7872], ["Er", 0.7566, 0.2122, 0.7809], ["O", 0.6779, 0.8345, 0.6183], ["Er", 0.0803, 0.0949, 0.8759], ["O", 0.3605, 0.6814, 0.6212], ["O", 0.6069, 0.9541, 0.9028], ["Er", 0.7954, 0.6227, 0.7679], ["Er", 0.3151, 0.5012, 0.8532], ["Ga", 0.7694, 0.4289, 0.8716], ["O", 0.6836, 0.3324, 0.9629], ["O", 0.5837, 0.31, 0.8514], ["Ga", 0.6609, 0.861, 0.757], ["Ga", 0.6847, 0.6789, 0.6363], ["O", 0.8335, 0.663, 0.9657], ["Er", 0.5146, 0.1832, 0.6484], ["O", 0.7977, 0.8338, 0.777], ["Er", 0.307, 0.0142, 0.9314], ["N", 0.4063, 0.4363, 0.6839], ["Er", 0.1459, 0.7443, 0.878], ["Er", 0.1451, 0.0319, 0.6513], ["O", 0.3104, 0.6721, 0.7179], ["Er", 0.6656, 0.1323, 0.9343], ["Ga", 0.9561, 0.2679, 0.8355], ["O", 0.3984, 0.2711, 0.7315], ["O", 0.4812, 0.0029, 0.9634], ["Ga", 0.5902, 0.4123, 0.8164], ["N", 0.0024, 0.3872, 0.8036], ["O", 0.0156, 0.8007, 0.6722], ["O", 0.8499, 0.6771, 0.6208], ["O", 0.993, 0.5236, 0.621], ["N", 0.1781, 0.38, 0.7434], ["N", 0.997, 0.7771, 0.9131], ["N", 0.1813, 0.3492, 0.6263], ["Er", 0.144, 0.7122, 0.7037], ["O", 0.8402, 0.1903, 0.6219], ["O", 0.7122, 0.7694, 0.6704], ["Ga", 0.2659, 0.0843, 0.7117], ["O", 0.2036, 0.7126, 0.6602], ["O", 0.2985, 0.7988, 0.9163], ["O", 0.4241, 0.5564, 0.8933], ["O", 0.4807, 0.4787, 0.9624], ["O", 0.9721, 0.1721, 0.9104], ["O", 0.0821, 0.3589, 0.866], ["Ga", 0.258, 0.3331, 0.7125], ["Ga", 0.3598, 0.3858, 0.6423], ["N", 0.1542, 0.3288, 0.9635], ["N", 1.0, 0.9994, 0.9642], ["Ga", 0.3929, 0.8291, 0.6471], ["O", 0.9826, 0.0034, 0.621], ["O", 0.0634, 0.5386, 0.9123], ["N", 0.9166, 0.6044, 0.8595], ["O", 0.1553, 0.8237, 0.9649], ["O", 0.2673, 0.2067, 0.9169], ["O", 0.9087, 0.1237, 0.7721], ["Ga", 0.0373, 0.6985, 0.6414], ["Er", 0.5166, 0.697, 0.7021], ["O", 0.3249, 0.6656, 0.9639], ["Ga", 0.3003, 0.5935, 0.7541], ["Ga", 0.9977, 0.1588, 0.9487], ["Er", 0.5981, 0.0839, 0.8681], ["O", 0.1618, 0.861, 0.6197], ["O", 0.9758, 0.4951, 0.6872], ["Ga", 0.3084, 0.3122, 0.951], ["Ga", 0.1704, 0.6604, 0.9441], ["Er", 0.1707, 0.8665, 0.7705], ["N", 0.875, 0.8558, 0.8563], ["Er", 0.0149, 0.3703, 0.6497], ["N", 0.6221, 0.2844, 0.6909], ["O", 0.7901, 0.248, 0.7342], ["O", 0.8629, 0.1969, 0.6811], ["O", 0.2028, 0.9772, 0.8665]]}, "structure_after_r2scan": {"lattice_angstrom": [[9.228, 5.328, 0.0], [-9.228, 5.328, 0.0], [0.0, 0.0, 46.777]], "sites_fractional": [["Si", 0.0041, 0.5046, 0.586], ["Si", 0.1692, 0.8405, 0.5853], ["Si", 0.9984, 0.0032, 0.5873], ["Si", 0.174, 0.337, 0.5899], ["Si", 0.3411, 0.6687, 0.587], ["Si", 0.3335, 0.169, 0.5888], ["Si", 0.5075, 0.5035, 0.5867], ["Si", 0.6692, 0.8352, 0.5843], ["Si", 0.5012, 0.9963, 0.5886], ["Si", 0.6674, 0.3356, 0.5782], ["Si", 0.8396, 0.6719, 0.5853], ["Si", 0.8375, 0.1715, 0.5873], ["C", 0.1705, 0.6708, 0.5735], ["C", 0.3382, 0.0044, 0.5738], ["C", 0.1679, 0.1686, 0.5739], ["C", 0.3379, 0.5008, 0.5734], ["C", 0.5029, 0.8354, 0.572], ["C", 0.4994, 0.3336, 0.5722], ["C", 0.6719, 0.6688, 0.572], ["C", 0.8346, 0.0051, 0.5726], ["C", 0.6682, 0.1675, 0.5737], ["C", 0.8366, 0.5028, 0.5722], ["C", 0.0019, 0.8376, 0.5721], ["C", 0.0049, 0.3374, 0.5743], ["Si", 0.1679, 0.6672, 0.5326], ["Si", 0.3339, 0.0007, 0.5329], ["Si", 0.1668, 0.1669, 0.5332], ["Si", 0.3339, 0.4999, 0.5329], ["Si", 0.4997, 0.8334, 0.5322], ["Si", 0.4983, 0.3327, 0.5314], ["Si", 0.6672, 0.6671, 0.5319], ["Si", 0.8342, 0.0015, 0.5323], ["Si", 0.6663, 0.1655, 0.5318], ["Si", 0.8343, 0.501, 0.5311], ["Si", 0.0001, 0.8348, 0.5321], ["Si", 0.0021, 0.3339, 0.533], ["C", 0.1667, 0.5, 0.5187], ["C", 0.3333, 0.8333, 0.5187], ["C", 0.1667, 1.0, 0.5187], ["C", 0.3333, 0.3333, 0.5187], ["C", 0.5, 0.6667, 0.5187], ["C", 0.5, 0.1667, 0.5187], ["C", 0.6667, 0.5, 0.5187], ["C", 0.8333, 0.8333, 0.5187], ["C", 0.6667, 1.0, 0.5187], ["C", 0.8333, 0.3333, 0.5187], ["C", 0.0, 0.6667, 0.5187], ["C", 0.0, 0.1667, 0.5187], ["Si", 0.1667, 0.5, 0.4782], ["Si", 0.3333, 0.8333, 0.4782], ["Si", 0.1667, 1.0, 0.4782], ["Si", 0.3333, 0.3333, 0.4782], ["Si", 0.5, 0.6667, 0.4782], ["Si", 0.5, 0.1667, 0.4782], ["Si", 0.6667, 0.5, 0.4782], ["Si", 0.8333, 0.8333, 0.4782], ["Si", 0.6667, 1.0, 0.4782], ["Si", 0.8333, 0.3333, 0.4782], ["Si", 0.0, 0.6667, 0.4782], ["Si", 0.0, 0.1667, 0.4782], ["C", 0.1667, 0.6667, 0.4647], ["C", 0.3333, 0.0, 0.4647], ["C", 0.1667, 0.1667, 0.4647], ["C", 0.3333, 0.5, 0.4647], ["C", 0.5, 0.8333, 0.4647], ["C", 0.5, 0.3333, 0.4647], ["C", 0.6667, 0.6667, 0.4647], ["C", 0.8333, 0.0, 0.4647], ["C", 0.6667, 0.1667, 0.4647], ["C", 0.8333, 0.5, 0.4647], ["C", 0.0, 0.8333, 0.4647], ["C", 0.0, 0.3333, 0.4647], ["Si", 0.1667, 0.6667, 0.4244], ["Si", 0.3333, 0.0, 0.4244], ["Si", 0.1667, 0.1667, 0.4244], ["Si", 0.3333, 0.5, 0.4244], ["Si", 0.5, 0.8333, 0.4244], ["Si", 0.5, 0.3333, 0.4244], ["Si", 0.6667, 0.6667, 0.4244], ["Si", 0.8333, 0.0, 0.4244], ["Si", 0.6667, 0.1667, 0.4244], ["Si", 0.8333, 0.5, 0.4244], ["Si", 0.0, 0.8333, 0.4244], ["Si", 0.0, 0.3333, 0.4244], ["C", 1.0, 0.5, 0.411], ["C", 0.1667, 0.8333, 0.411], ["C", 0.0, 0.0, 0.411], ["C", 0.1667, 0.3333, 0.411], ["C", 0.3333, 0.6667, 0.411], ["C", 0.3333, 0.1667, 0.411], ["C", 0.5, 0.5, 0.411], ["C", 0.6667, 0.8333, 0.411], ["C", 0.5, 1.0, 0.411], ["C", 0.6667, 0.3333, 0.411], ["C", 0.8333, 0.6667, 0.411], ["C", 0.8333, 0.1667, 0.411], ["Si", 1.0, 0.5, 0.3705], ["Si", 0.1667, 0.8333, 0.3705], ["Si", 0.0, 0.0, 0.3705], ["Si", 0.1667, 0.3333, 0.3705], ["Si", 0.3333, 0.6667, 0.3705], ["Si", 0.3333, 0.1667, 0.3705], ["Si", 0.5, 0.5, 0.3705], ["Si", 0.6667, 0.8333, 0.3705], ["Si", 0.5, 1.0, 0.3705], ["Si", 0.6667, 0.3333, 0.3705], ["Si", 0.8333, 0.6667, 0.3705], ["Si", 0.8333, 0.1667, 0.3705], ["C", 0.1667, 0.6667, 0.3571], ["C", 0.3333, 0.0, 0.3571], ["C", 0.1667, 0.1667, 0.3571], ["C", 0.3333, 0.5, 0.3571], ["C", 0.5, 0.8333, 0.3571], ["C", 0.5, 0.3333, 0.3571], ["C", 0.6667, 0.6667, 0.3571], ["C", 0.8333, 0.0, 0.3571], ["C", 0.6667, 0.1667, 0.3571], ["C", 0.8333, 0.5, 0.3571], ["C", 0.0, 0.8333, 0.3571], ["C", 0.0, 0.3333, 0.3571], ["H", 0.1667, 0.6667, 0.3342], ["H", 0.3333, 0.0, 0.3342], ["H", 0.1667, 0.1667, 0.3342], ["H", 0.3333, 0.5, 0.3342], ["H", 0.5, 0.8333, 0.3342], ["H", 0.5, 0.3333, 0.3342], ["H", 0.6667, 0.6667, 0.3342], ["H", 0.8333, 0.0, 0.3342], ["H", 0.6667, 0.1667, 0.3342], ["H", 0.8333, 0.5, 0.3342], ["H", 0.0, 0.8333, 0.3342], ["H", 0.0, 0.3333, 0.3342], ["Si", 0.9979, 0.4996, 0.0007], ["Si", 0.1621, 0.8287, 0.0007], ["Si", 0.9978, 0.996, 0.0005], ["Si", 0.1619, 0.3311, 0.9996], ["Si", 0.3308, 0.6632, 0.9995], ["Si", 0.3309, 0.1629, 0.0018], ["Si", 0.4951, 0.4943, 0.9979], ["Si", 0.6605, 0.8294, 0.9969], ["Si", 0.4928, 0.9959, 0.9986], ["Si", 0.6662, 0.3292, 0.998], ["Si", 0.8274, 0.6607, 0.0008], ["Si", 0.8303, 0.1628, 0.0004], ["C", 0.1657, 0.6646, 0.0135], ["C", 0.3288, 0.9952, 0.0136], ["C", 0.1642, 0.1648, 0.014], ["C", 0.3312, 0.4976, 0.0127], ["C", 0.4964, 0.8313, 0.0122], ["C", 0.5005, 0.3315, 0.0126], ["C", 0.6612, 0.663, 0.0119], ["C", 0.829, 0.9954, 0.0128], ["C", 0.6622, 0.162, 0.0122], ["C", 0.8294, 0.4956, 0.0134], ["C", 0.996, 0.8283, 0.0136], ["C", 0.9959, 0.3316, 0.0133], ["Si", 0.1668, 0.6664, 0.0539], ["Si", 0.3326, 0.9988, 0.0539], ["Si", 0.1661, 0.1666, 0.0539], ["Si", 0.3332, 0.4996, 0.0533], ["Si", 0.4997, 0.8332, 0.053], ["Si", 0.5009, 0.3337, 0.0533], ["Si", 0.665, 0.666, 0.053], ["Si", 0.832, 0.9987, 0.0533], ["Si", 0.6656, 0.1657, 0.0532], ["Si", 0.8321, 0.4986, 0.0537], ["Si", 0.9994, 0.8326, 0.0539], ["Si", 0.9994, 0.333, 0.0537], ["C", 0.1667, 0.5, 0.0672], ["C", 0.3333, 0.8333, 0.0672], ["C", 0.1667, 1.0, 0.0672], ["C", 0.3333, 0.3333, 0.0672], ["C", 0.5, 0.6667, 0.0672], ["C", 0.5, 0.1667, 0.0672], ["C", 0.6667, 0.5, 0.0672], ["C", 0.8333, 0.8333, 0.0672], ["C", 0.6667, 1.0, 0.0672], ["C", 0.8333, 0.3333, 0.0672], ["C", 0.0, 0.6667, 0.0672], ["C", 0.0, 0.1667, 0.0672], ["Si", 0.1667, 0.5, 0.1077], ["Si", 0.3333, 0.8333, 0.1077], ["Si", 0.1667, 1.0, 0.1077], ["Si", 0.3333, 0.3333, 0.1077], ["Si", 0.5, 0.6667, 0.1077], ["Si", 0.5, 0.1667, 0.1077], ["Si", 0.6667, 0.5, 0.1077], ["Si", 0.8333, 0.8333, 0.1077], ["Si", 0.6667, 1.0, 0.1077], ["Si", 0.8333, 0.3333, 0.1077], ["Si", 0.0, 0.6667, 0.1077], ["Si", 0.0, 0.1667, 0.1077], ["C", 0.1667, 0.6667, 0.1211], ["C", 0.3333, 0.0, 0.1211], ["C", 0.1667, 0.1667, 0.1211], ["C", 0.3333, 0.5, 0.1211], ["C", 0.5, 0.8333, 0.1211], ["C", 0.5, 0.3333, 0.1211], ["C", 0.6667, 0.6667, 0.1211], ["C", 0.8333, 0.0, 0.1211], ["C", 0.6667, 0.1667, 0.1211], ["C", 0.8333, 0.5, 0.1211], ["C", 0.0, 0.8333, 0.1211], ["C", 0.0, 0.3333, 0.1211], ["Si", 0.1667, 0.6667, 0.1615], ["Si", 0.3333, 0.0, 0.1615], ["Si", 0.1667, 0.1667, 0.1615], ["Si", 0.3333, 0.5, 0.1615], ["Si", 0.5, 0.8333, 0.1615], ["Si", 0.5, 0.3333, 0.1615], ["Si", 0.6667, 0.6667, 0.1615], ["Si", 0.8333, 0.0, 0.1615], ["Si", 0.6667, 0.1667, 0.1615], ["Si", 0.8333, 0.5, 0.1615], ["Si", 0.0, 0.8333, 0.1615], ["Si", 0.0, 0.3333, 0.1615], ["C", 1.0, 0.5, 0.1748], ["C", 0.1667, 0.8333, 0.1748], ["C", 0.0, 0.0, 0.1748], ["C", 0.1667, 0.3333, 0.1748], ["C", 0.3333, 0.6667, 0.1748], ["C", 0.3333, 0.1667, 0.1748], ["C", 0.5, 0.5, 0.1748], ["C", 0.6667, 0.8333, 0.1748], ["C", 0.5, 1.0, 0.1748], ["C", 0.6667, 0.3333, 0.1748], ["C", 0.8333, 0.6667, 0.1748], ["C", 0.8333, 0.1667, 0.1748], ["Si", 1.0, 0.5, 0.2153], ["Si", 0.1667, 0.8333, 0.2153], ["Si", 0.0, 0.0, 0.2153], ["Si", 0.1667, 0.3333, 0.2153], ["Si", 0.3333, 0.6667, 0.2153], ["Si", 0.3333, 0.1667, 0.2153], ["Si", 0.5, 0.5, 0.2153], ["Si", 0.6667, 0.8333, 0.2153], ["Si", 0.5, 1.0, 0.2153], ["Si", 0.6667, 0.3333, 0.2153], ["Si", 0.8333, 0.6667, 0.2153], ["Si", 0.8333, 0.1667, 0.2153], ["C", 0.1667, 0.6667, 0.2288], ["C", 0.3333, 0.0, 0.2288], ["C", 0.1667, 0.1667, 0.2288], ["C", 0.3333, 0.5, 0.2288], ["C", 0.5, 0.8333, 0.2288], ["C", 0.5, 0.3333, 0.2288], ["C", 0.6667, 0.6667, 0.2288], ["C", 0.8333, 0.0, 0.2288], ["C", 0.6667, 0.1667, 0.2288], ["C", 0.8333, 0.5, 0.2288], ["C", 0.0, 0.8333, 0.2288], ["C", 0.0, 0.3333, 0.2288], ["H", 0.1667, 0.6667, 0.2517], ["H", 0.3333, 0.0, 0.2517], ["H", 0.1667, 0.1667, 0.2517], ["H", 0.3333, 0.5, 0.2517], ["H", 0.5, 0.8333, 0.2517], ["H", 0.5, 0.3333, 0.2517], ["H", 0.6667, 0.6667, 0.2517], ["H", 0.8333, 0.0, 0.2517], ["H", 0.6667, 0.1667, 0.2517], ["H", 0.8333, 0.5, 0.2517], ["H", 0.0, 0.8333, 0.2517], ["H", 0.0, 0.3333, 0.2517], ["Ga", 0.8667, 0.6802, 0.8287], ["Er", 0.4682, 0.3318, 0.8927], ["O", 0.7678, 0.1008, 0.8332], ["N", 0.5272, 0.8762, 0.6804], ["N", 0.5306, 0.4978, 0.6229], ["O", 0.335, 0.0357, 0.6772], ["Ga", 0.0769, 0.5695, 0.808], ["O", 0.6424, 0.8225, 0.9623], ["N", 0.6794, 0.5716, 0.8115], ["O", 0.465, 0.6629, 0.8247], ["O", 0.3147, 0.2788, 0.8593], ["N", 0.5069, 0.6391, 0.7575], ["Ga", 0.5094, 0.5651, 0.7956], ["Er", 0.4878, 0.738, 0.9274], ["Ga", 0.8464, 0.7077, 0.8834], ["N", 0.9851, 0.6787, 0.7982], ["O", 0.494, 0.1389, 0.9055], ["Ga", 0.3663, 0.7634, 0.8176], ["Er", 0.5203, 0.0073, 0.7159], ["Er", 0.8433, 0.9469, 0.8168], ["O", 0.0483, 0.1329, 0.8294], ["Er", 0.3357, 0.0992, 0.833], ["N", 0.34, 0.1823, 0.6256], ["Ga", 0.9832, 0.3367, 0.8998], ["O", 0.9937, 0.7215, 0.7364], ["O", 0.3353, 0.1626, 0.9668], ["Er", 0.9387, 0.1276, 0.7268], ["Ga", 0.8159, 0.3136, 0.7004], ["Er", 0.7264, 0.9817, 0.6534], ["N", 0.7863, 0.2798, 0.8955], ["Ga", 0.5557, 0.3795, 0.7043], ["O", 0.6158, 0.9834, 0.7577], ["Er", 0.8668, 0.7689, 0.7049], ["Ga", 0.9697, 0.8281, 0.9473], ["O", 0.695, 0.5069, 0.8984], ["O", 0.2764, 0.0522, 0.7873], ["O", 0.4296, 0.9466, 0.8347], ["O", 0.2105, 0.64, 0.8434], ["O", 0.8349, 0.1607, 0.9647], ["Ga", 0.4248, 0.2353, 0.7711], ["O", 0.2917, 0.9175, 0.7288], ["N", 0.5159, 0.9937, 0.6253], ["N", 0.2523, 0.6815, 0.7828], ["N", 0.623, 0.2957, 0.7801], ["Er", 0.8381, 0.5035, 0.9343], ["O", 0.6885, 0.5606, 0.7198], ["N", 0.388, 0.3492, 0.7992], ["O", 0.0036, 0.518, 0.9655], ["N", 0.1135, 0.0977, 0.7016], ["O", 0.7637, 0.8893, 0.7217], ["Er", 0.138, 0.2709, 0.7874], ["Er", 0.7693, 0.1993, 0.7793], ["O", 0.677, 0.8262, 0.619], ["Er", 0.1016, 0.1086, 0.8768], ["O", 0.3584, 0.6735, 0.621], ["O", 0.6041, 0.9437, 0.9043], ["Er", 0.7924, 0.6018, 0.7677], ["Er", 0.3175, 0.4971, 0.8575], ["Ga", 0.7686, 0.4116, 0.8717], ["O", 0.6843, 0.3286, 0.9625], ["O", 0.5798, 0.2785, 0.8508], ["Ga", 0.6629, 0.8362, 0.7574], ["Ga", 0.6822, 0.6676, 0.6363], ["O", 0.8315, 0.6567, 0.9655], ["Er", 0.506, 0.1627, 0.65], ["O", 0.7967, 0.8096, 0.7783], ["Er", 0.3121, 0.009, 0.9328], ["N", 0.4101, 0.4168, 0.6847], ["Er", 0.1393, 0.7383, 0.8787], ["Er", 0.142, 0.0138, 0.6515], ["O", 0.3154, 0.6567, 0.7175], ["Er", 0.6635, 0.1242, 0.9343], ["Ga", 0.9601, 0.2559, 0.836], ["O", 0.3945, 0.2364, 0.7309], ["O", 0.48, 0.0011, 0.9632], ["Ga", 0.5902, 0.3745, 0.8142], ["N", 0.0002, 0.3692, 0.8036], ["O", 0.0172, 0.7852, 0.6728], ["O", 0.8478, 0.6689, 0.6209], ["O", 0.991, 0.5113, 0.6216], ["N", 0.1829, 0.3623, 0.7432], ["N", 0.9842, 0.7584, 0.9128], ["N", 0.181, 0.3438, 0.6268], ["Er", 0.138, 0.6822, 0.7038], ["O", 0.8355, 0.1793, 0.6225], ["O", 0.712, 0.7507, 0.6712], ["Ga", 0.2571, 0.0537, 0.7116], ["O", 0.207, 0.7038, 0.6612], ["O", 0.292, 0.7926, 0.916], ["O", 0.4218, 0.5462, 0.8967], ["O", 0.4792, 0.4775, 0.9624], ["O", 0.9793, 0.1644, 0.9104], ["O", 0.0833, 0.3399, 0.8668], ["Ga", 0.259, 0.3102, 0.7126], ["Ga", 0.3582, 0.3718, 0.6426], ["N", 0.1541, 0.3237, 0.963], ["N", 0.9996, 0.9927, 0.9638], ["Ga", 0.3964, 0.8168, 0.6478], ["O", 0.9848, 0.9984, 0.6219], ["O", 0.0581, 0.5286, 0.9119], ["N", 0.9113, 0.5889, 0.8592], ["O", 0.154, 0.8213, 0.9645], ["O", 0.2707, 0.1997, 0.9161], ["O", 0.9258, 0.1037, 0.7737], ["Ga", 0.0418, 0.6861, 0.6419], ["Er", 0.5202, 0.6723, 0.7028], ["O", 0.3233, 0.6632, 0.9638], ["Ga", 0.3019, 0.5767, 0.7537], ["Ga", 0.9965, 0.152, 0.9491], ["Er", 0.6026, 0.0666, 0.8686], ["O", 0.1592, 0.8512, 0.6203], ["O", 0.9728, 0.4746, 0.6856], ["Ga", 0.3103, 0.3119, 0.9499], ["Ga", 0.1672, 0.6534, 0.9436], ["Er", 0.1667, 0.8313, 0.7699], ["N", 0.865, 0.8341, 0.8534], ["Er", 0.0068, 0.3504, 0.6492], ["N", 0.6224, 0.2523, 0.6929], ["O", 0.8367, 0.2601, 0.7364], ["O", 0.8668, 0.1747, 0.682], ["O", 0.2002, 0.9707, 0.867]]}, "definitions": "The barrier for holes is the channel's valence edge less the insulator's, and that for electrons is the insulator's conduction edge less the channel's. By our own rule, the glass's valence edge passes over one filled level for every 20 anions, which in oxides usually puts it 0.2 to 0.7 eV under the highest, and with nitrogen can put it further. Its conduction edge passes over up to as many empty levels that are spread over fewer than ten atoms.", "run_times": ["r²SCAN and HSE06 on the channel's crystal in our DFT code (8 atoms): 8 s on 16 vCPUs (Intel Xeon).", "melt, quench and vibrations of the glass with PET-MAD, 6 runs (115 atoms): 1,894 to 1,980 s each on 4 vCPUs (AMD EPYC).", "r²SCAN relaxation of the glass in our DFT code, 6 runs (115 atoms): 188 to 830 s each on 16 vCPUs (AMD EPYC, Intel Xeon).", "levels of the glass in our DFT code, once with HSE06 and twice with dielectric-dependent PBE0, 6 runs (115 atoms): 333 to 628 s each on 16 vCPUs (AMD EPYC, Intel Xeon).", "melt and quench of the insulator on the channel with PET-MAD, 10 runs (289 atoms): 849 to 2,243 s each on 16 vCPUs (AMD EPYC, Intel Xeon).", "r²SCAN relaxation of the stack in our DFT code, 10 runs (385 atoms): 232 to 567 s each on 16 vCPUs (AMD EPYC, Intel Xeon)."]}